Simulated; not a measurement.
{"material": "amorphous SiO₂/largely crystalline HfO₂ with an oxide layer of 75% Y and 25% Ti", "family": "dipole layers between amorphous silica and largely crystalline hafnia", "design": {"dopant": "Ti", "codopant": "Y", "share": 75}, "added_cations_1e14_per_cm2": {"Ti": 1.81, "Y": 5.44}, "method": "Learned potentials made this structure. NEP89 quenched the two films, and PET-MAD relaxed them, and then, with every mass set to 25 u, melted the middle of the stack at 5000 K, held it at 3200 K for 4.5 ps, cooled it to 1400 K in 9 ps and then to 100 K, and relaxed it. r²SCAN at 500 eV (PAW, Γ point, dipole correction) then relaxed it for up to 12 steps, towards 0.12 eV/Å. Atoms tagged 0 stayed where the potentials put them, and those tagged 2 moved as one body. The undoped stacks' and crystalline oxides' values were calculated beforehand in the DFT code, with the same PAW files. A threshold shift is the vacuum step of a blank, which is the same stack with a layer of HfO₂, less this stack's.", "check_against_measurements": "This method missed its check: for six elements, differences between mean shifts were 0.32 V off, where 0.25 was allowed and predicting no change gives 0.44. That supports a large change's direction, and not its size. The other quantities are unchecked. Measured with Ti alone, in other stacks: about +0.25 V for 1 nm of its oxide (Maeng et al., Applied Physics Letters 96, 082905, 2010). Measured with Y alone, in other stacks: −0.14 V for 0.1 nm of its oxide, and −0.22 V for 0.7 nm (Zheng et al., IEEE Transactions on Electron Devices, 2022).", "limits": "There is no silicon channel, gate metal or fixed charge, and the layer was put at the interface by hand. The potentials have no explicit long-range electrostatics. PET-MAD's energies favour large dipoles more than r²SCAN's do, so it probably exaggerates differences between layers. The slab's free faces can set its gap. The melt's height is fixed by an assumed volume for each oxide, which the added thickness mostly repeats.", "note": "This is one small glass. Its step scatters from glass to glass by 0.6 to 1.2 V, depending on the layer, so only the mean of many is a prediction. A state's shares are as the DFT code divides it among the atoms, and another division would give other shares.", "zero_of_the_shifts": "The blank only adds HfO₂ to HfO₂, which should shift nothing, yet its vacuum step lies 0.26 ± 0.05 V from that of the stack with no layer, for an unknown cause. So the zero of these shifts is unsure by about that much, and those from the blank were mostly more negative than the measured ones. This layer's mean shift is negative from the blank and positive from the stack with no layer, so the calculation doesn't show which way it moves a threshold.", "threshold_shift_of_all_cells_V": {"mean": -0.217, "standard_error": 0.07, "cells": 128, "mean_from_the_stack_with_no_layer": 0.047}, "r2SCAN": {"vacuum_step_hafnia_less_silica_eV": -0.081, "slab_gap_eV": 3.164, "highest_filled_state_shares": {"Si": 0.0, "O": 0.95, "Hf": 0.05, "Y": 0.01, "Ti": 0.0}, "lowest_empty_state_shares": {"Si": 0.0, "O": 0.23, "Hf": 0.05, "Y": 0.02, "Ti": 0.7}, "threshold_shift_V": -1.312, "largest_force_left_eV_per_angstrom": 0.053, "dopants": {"Ti": {"effective_coordination_number": 5.01, "oxygen_bond_angstrom": 1.918, "share_of_its_oxygens_on_Si": 0.0, "share_of_its_oxygens_on_Hf": 0.83}, "Y": {"effective_coordination_number": 4.63, "oxygen_bond_angstrom": 2.239, "share_of_its_oxygens_on_Si": 0.27, "share_of_its_oxygens_on_Hf": 0.64}}, "Si_O_Si_bridges": 44, "oxygens_on_one_Si": 8, "O_O_bonds": 0}, "structure_from_the_learned_potentials": {"cell_angstrom": [10.5, 10.5, 29.0], "elements": "Si O O O O O O O O O Si Si O Si O O O O O Si O O Si Si Si O O Si O O O O O Si Si Si Si O O O Si O Si O O Si O Si O O O O O O O Si Si O O Si O Si Si O O Si O O O O O Si Hf Hf O Hf Hf O O O Hf O Hf O O O O O O O O O O O Hf Hf O O O O O O O O O O O Hf O O O Hf O Hf Hf O Hf O O Hf O Hf Hf O O Hf O O Hf O O Hf Hf O Hf O O O Hf O Hf O O Hf O O O Y O O O O O O Ti O Y O O Y Ti Y Y Y O", "tags": "010010000000111110100001100110100011110101010110101010110010011000011110111212122212222222211122112221121221121212111212122211122111212111121221111111111111111111111", "positions_angstrom": [[1.001, 0.464, 6.305], [0.901, 9.55, 10.155], [0.733, 9.462, 5.678], [10.414, 1.648, 5.964], [3.001, 9.91, 12.01], [9.079, 9.995, 8.642], [3.467, 5.588, 7.517], [7.79, 6.24, 5.317], [2.524, 7.428, 5.692], [0.857, 7.606, 7.63], [3.625, 1.691, 6.769], [9.263, 5.832, 5.9], [10.365, 1.398, 10.063], [4.278, 8.91, 11.552], [8.437, 2.073, 14.543], [5.852, 4.303, 11.043], [1.078, 8.026, 12.15], [1.061, 4.887, 7.867], [3.736, 0.815, 16.866], [0.24, 6.236, 8.26], [2.949, 3.075, 7.255], [9.174, 3.035, 7.997], [0.988, 7.881, 6.028], [6.656, 5.626, 10.491], [2.403, 4.148, 11.32], [4.939, 6.402, 5.369], [7.831, 2.153, 5.939], [0.255, 1.79, 11.59], [0.172, 6.554, 9.855], [4.55, 7.909, 7.449], [4.918, 1.813, 10.197], [6.599, 3.22, 7.997], [0.977, 0.293, 7.911], [2.572, 4.368, 8.13], [9.049, 3.292, 13.665], [0.037, 0.035, 9.182], [0.456, 6.616, 11.458], [7.58, 9.021, 10.506], [10.41, 6.859, 5.307], [7.004, 6.685, 11.77], [3.802, 6.824, 6.484], [7.534, 2.444, 10.26], [9.294, 2.764, 6.373], [7.876, 4.923, 9.636], [5.089, 1.95, 6.101], [7.096, 8.407, 11.925], [1.664, 2.675, 11.619], [7.906, 3.385, 8.974], [2.338, 2.033, 15.038], [3.947, 0.714, 8.002], [5.713, 9.24, 12.33], [9.305, 6.053, 7.524], [0.658, 0.387, 12.36], [6.349, 5.993, 7.479], [2.788, 4.172, 9.736], [6.102, 2.638, 11.047], [7.565, 9.588, 8.973], [6.233, 4.165, 5.542], [9.698, 6.355, 12.364], [6.339, 5.727, 5.872], [6.504, 0.295, 8.747], [4.948, 0.464, 9.253], [1.396, 9.571, 11.712], [2.498, 0.951, 5.857], [7.126, 8.416, 7.954], [6.422, 2.822, 6.41], [9.533, 4.225, 5.647], [7.936, 4.452, 13.444], [5.777, 6.766, 9.692], [3.588, 4.058, 12.425], [4.548, 9.564, 10.036], [5.906, 7.376, 8.184], [1.881, 3.217, 19.57], [8.992, 3.246, 19.398], [7.196, 9.629, 20.021], [8.756, 6.974, 23.264], [4.842, 7.49, 19.44], [1.753, 8.228, 21.68], [3.415, 9.091, 20.0], [1.756, 0.253, 21.874], [3.505, 9.64, 22.163], [5.255, 8.228, 21.682], [3.905, 0.106, 18.728], [0.008, 5.824, 23.687], [3.505, 3.017, 23.635], [8.756, 5.501, 21.878], [0.005, 8.264, 23.636], [5.254, 2.977, 21.678], [7.001, 3.016, 23.634], [7.005, 8.266, 23.639], [3.507, 0.577, 23.688], [10.208, 6.96, 19.315], [5.013, 6.479, 17.589], [2.397, 3.569, 17.575], [3.506, 4.389, 22.163], [0.005, 9.638, 22.166], [8.033, 8.53, 13.203], [3.334, 1.754, 19.676], [0.006, 3.015, 23.632], [7.004, 0.576, 23.693], [1.756, 2.978, 21.678], [5.337, 9.039, 18.229], [0.13, 4.28, 20.088], [3.506, 5.826, 23.69], [8.055, 6.964, 17.68], [8.754, 8.228, 21.682], [5.257, 0.252, 21.874], [10.177, 0.263, 18.406], [3.619, 4.285, 20.035], [5.254, 5.503, 21.875], [10.355, 3.938, 14.335], [7.005, 9.639, 22.168], [8.383, 1.431, 18.535], [1.757, 6.973, 23.262], [3.226, 5.637, 16.953], [6.335, 6.684, 14.6], [5.218, 3.035, 19.54], [8.754, 0.252, 21.879], [5.028, 1.933, 14.885], [5.256, 1.724, 23.262], [8.68, 9.412, 18.065], [8.755, 1.724, 23.263], [5.255, 6.974, 23.264], [7.004, 5.827, 23.688], [6.792, 10.192, 16.393], [1.922, 0.293, 16.076], [5.711, 1.123, 18.981], [0.006, 0.576, 23.689], [1.756, 1.725, 23.261], [9.499, 4.236, 17.677], [0.011, 9.522, 20.01], [1.43, 8.185, 19.182], [7.004, 4.39, 22.163], [0.71, 7.974, 17.216], [0.006, 4.389, 22.163], [0.174, 1.079, 16.591], [7.064, 3.842, 19.905], [5.066, 3.369, 17.571], [8.352, 7.951, 19.592], [1.758, 5.503, 21.872], [9.894, 6.284, 17.38], [3.501, 8.267, 23.633], [8.754, 2.978, 21.68], [8.25, 6.411, 13.763], [3.973, 7.406, 11.976], [6.684, 6.943, 19.878], [2.846, 6.767, 18.813], [3.638, 2.002, 13.186], [1.833, 10.085, 18.133], [9.558, 2.601, 12.238], [0.264, 1.951, 19.293], [9.429, 6.771, 15.325], [3.236, 6.878, 15.301], [1.775, 9.46, 14.738], [4.053, 2.72, 16.247], [5.933, 1.951, 12.491], [6.431, 7.776, 16.54], [1.557, 5.449, 11.73], [3.887, 4.389, 15.396], [6.835, 0.806, 14.457], [7.101, 0.007, 18.283], [4.444, 5.96, 13.717], [0.548, 3.34, 16.194], [1.116, 7.472, 15.041], [1.179, 5.564, 16.44]]}, "structure_after_r2SCAN": {"cell_angstrom": [10.5, 10.5, 29.0], "elements": "Si O O O O O O O O O Si Si O Si O O O O O Si O O Si Si Si O O Si O O O O O Si Si Si Si O O O Si O Si O O Si O Si O O O O O O O Si Si O O Si O Si Si O O Si O O O O O Si Hf Hf O Hf Hf O O O Hf O Hf O O O O O O O O O O O Hf Hf O O O O O O O O O O O Hf O O O Hf O Hf Hf O Hf O O Hf O Hf Hf O O Hf O O Hf O O Hf Hf O Hf O O O Hf O Hf O O Hf O O O Y O O O O O O Ti O Y O O Y Ti Y Y Y O", "tags": "010010000000111110100001100110100011110101010110101010110010011000011110111212122212222222211122112221121221121212111212122211122111212111121221111111111111111111111", "positions_angstrom": [[1.001, 0.464, 6.305], [0.904, 9.501, 10.136], [0.733, 9.462, 5.678], [10.414, 1.648, 5.964], [2.998, 9.877, 11.95], [9.079, 9.995, 8.642], [3.467, 5.588, 7.517], [7.79, 6.24, 5.317], [2.524, 7.428, 5.692], [0.857, 7.606, 7.63], [3.625, 1.691, 6.769], [9.263, 5.832, 5.9], [10.354, 1.356, 10.02], [4.262, 8.859, 11.49], [8.359, 1.998, 14.489], [5.829, 4.29, 10.97], [1.084, 7.949, 12.082], [1.061, 4.887, 7.867], [3.641, 0.579, 16.601], [0.24, 6.236, 8.26], [2.949, 3.075, 7.255], [9.174, 3.035, 7.997], [0.988, 7.881, 6.028], [6.644, 5.608, 10.444], [2.359, 4.066, 11.279], [4.939, 6.402, 5.369], [7.831, 2.153, 5.939], [0.212, 1.708, 11.554], [0.163, 6.521, 9.838], [4.55, 7.909, 7.449], [4.894, 1.806, 10.173], [6.599, 3.22, 7.997], [0.977, 0.293, 7.911], [2.572, 4.368, 8.13], [8.934, 3.176, 13.545], [0.046, -0.008, 9.175], [0.458, 6.554, 11.426], [7.577, 9.024, 10.503], [10.41, 6.859, 5.307], [7.019, 6.666, 11.689], [3.802, 6.824, 6.484], [7.532, 2.428, 10.229], [9.294, 2.764, 6.373], [7.888, 4.922, 9.618], [5.089, 1.95, 6.101], [7.08, 8.37, 11.899], [1.585, 2.626, 11.557], [7.906, 3.385, 8.974], [2.257, 1.788, 14.75], [3.947, 0.714, 8.002], [5.685, 9.196, 12.29], [9.305, 6.053, 7.524], [0.624, 0.314, 12.328], [6.349, 5.993, 7.479], [2.77, 4.131, 9.711], [6.1, 2.632, 11.002], [7.565, 9.588, 8.973], [6.233, 4.165, 5.542], [9.686, 6.308, 12.303], [6.339, 5.727, 5.872], [6.504, 0.295, 8.747], [4.949, 0.455, 9.241], [1.386, 9.505, 11.707], [2.498, 0.951, 5.857], [7.126, 8.416, 7.954], [6.422, 2.822, 6.41], [9.533, 4.225, 5.647], [7.832, 4.322, 13.225], [5.75, 6.749, 9.669], [3.59, 3.923, 12.298], [4.555, 9.546, 9.995], [5.906, 7.376, 8.184], [1.783, 2.887, 19.27], [8.898, 2.922, 19.087], [7.114, 9.361, 19.714], [8.654, 6.679, 22.942], [4.758, 7.214, 19.161], [1.65, 7.934, 21.357], [3.31, 8.801, 19.694], [1.653, -0.041, 21.552], [3.403, 9.346, 21.841], [5.152, 7.934, 21.359], [3.808, -0.175, 18.431], [-0.094, 5.53, 23.365], [3.403, 2.723, 23.312], [8.653, 5.207, 21.556], [-0.097, 7.969, 23.314], [5.151, 2.683, 21.356], [6.899, 2.722, 23.311], [6.902, 7.972, 23.317], [3.404, 0.282, 23.366], [10.15, 6.663, 19.076], [4.948, 6.229, 17.319], [2.315, 3.224, 17.267], [3.403, 4.094, 21.841], [-0.097, 9.344, 21.844], [7.993, 8.476, 13.189], [3.247, 1.448, 19.405], [-0.096, 2.721, 23.31], [6.902, 0.282, 23.37], [1.653, 2.684, 21.356], [5.251, 8.781, 17.958], [0.035, 3.963, 19.759], [3.404, 5.532, 23.368], [7.999, 6.613, 17.465], [8.652, 7.934, 21.359], [5.155, -0.042, 21.552], [10.076, -0.063, 18.047], [3.507, 3.994, 19.708], [5.152, 5.208, 21.552], [10.25, 3.866, 14.147], [6.902, 9.344, 21.846], [8.306, 1.119, 18.223], [1.654, 6.679, 22.939], [3.176, 5.332, 16.739], [6.271, 6.514, 14.407], [5.124, 2.755, 19.245], [8.652, -0.042, 21.556], [4.962, 1.618, 14.696], [5.154, 1.429, 22.939], [8.549, 9.088, 17.72], [8.653, 1.43, 22.941], [5.152, 6.679, 22.942], [6.901, 5.533, 23.366], [6.696, 9.948, 16.127], [1.861, 0.034, 15.768], [5.613, 0.874, 18.646], [-0.096, 0.282, 23.366], [1.654, 1.431, 22.939], [9.395, 3.908, 17.371], [-0.109, 9.233, 19.675], [1.361, 7.906, 18.918], [6.901, 4.095, 21.841], [0.615, 7.696, 16.977], [-0.096, 4.095, 21.84], [0.086, 0.756, 16.244], [6.973, 3.533, 19.59], [4.949, 3.222, 17.305], [8.286, 7.669, 19.296], [1.656, 5.209, 21.549], [9.837, 5.953, 17.179], [3.399, 7.973, 23.311], [8.652, 2.683, 21.357], [8.182, 6.249, 13.636], [3.956, 7.35, 11.852], [6.598, 6.693, 19.596], [2.756, 6.469, 18.535], [3.651, 1.834, 13.005], [1.762, 9.795, 17.809], [9.452, 2.44, 12.157], [0.179, 1.636, 18.918], [9.348, 6.546, 15.173], [3.154, 6.616, 15.123], [1.719, 9.174, 14.461], [3.959, 2.477, 16.016], [5.972, 1.908, 12.415], [6.42, 7.551, 16.345], [1.554, 5.387, 11.719], [3.83, 4.122, 15.111], [6.834, 0.595, 14.283], [6.999, -0.262, 18.012], [4.378, 5.781, 13.565], [0.446, 3.036, 15.93], [1.036, 7.19, 14.855], [1.123, 5.267, 16.234]]}, "run_times": ["melt and quench of 2 cells with the learned potential PET-MAD, 64 runs (165 atoms): 2,120 to 9,281 s each on 4 vCPUs (AMD EPYC, Intel Xeon).", "r²SCAN relaxation, 128 runs (165 atoms): 113 to 1,138 s each on 16 vCPUs (AMD EPYC, Intel Xeon).", "HSE06 single point, 4 runs (165 atoms): 720 to 931 s each on 16 vCPUs (Intel Xeon)."]}